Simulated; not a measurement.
{"formula": "Sr2GaPaO6", "space_group": "P2_1/c", "property": "spin–orbit splittings at the band edges", "method": {"name": "r²SCAN with spin–orbit coupling", "program": "dft", "known_error": "In our tests on 11 semiconductors with no atom heavier than tellurium, r²SCAN's split-off energies were typically 5% under the measured ones (in Carrier and Wei, arXiv:cond-mat/0403409), while its gaps are usually too narrow, and its spin splittings have had only one test against measurement (Sakano et al., arXiv:1205.3005)."}, "notes": ["The bands, and so the gap, were made self-consistent with spin–orbit coupling, with no atom moved.", "The crystal has an inversion, which with time reversal keeps every level twofold, so no band's spins are split.", "Coordinates of k are in the reciprocal axes of the conventional cell.", "The remaining notes are on the crystal's structure and ground state.", "Few compounds of Pa have been made, so a missing competing phase is likelier than usual.", "Where empty 5f levels set the gap, that in r²SCAN can be far narrower than a hybrid functional's, and we haven't tested it against measurement.", "With spin–orbit coupling a gap in r²SCAN is usually too narrow, so it needn't be nearer the real one than the gap without."], "values": {"r²SCAN_gap_without_the_coupling_eV": 3.62, "r²SCAN_gap_with_the_coupling_eV": 3.35, "valence_top_at": "zone-boundary point k = (0, 0.5, 0.5)", "conduction_bottom_at": "zone-boundary point k = (0.5, 0, 0)", "valence_spin_splitting_meV": 0, "valence_spin_splitting_coefficient_α_eV_Å": 0, "conduction_spin_splitting_meV": 0, "conduction_spin_splitting_coefficient_α_eV_Å": 0}, "structure": {"cell": {"a": 5.791, "b": 5.804, "c": 9.999, "beta": 125.03}, "sites": [["Sr", "4e", 0.2414, 0.0278, 0.7484], ["Ga", "2a", 0, 0, 0], ["Pa", "2d", 0.5, 0, 0.5], ["O", "4e", 0.1713, 0.227, 0.4639], ["O", "4e", 0.2346, 0.7094, 0.4634], ["O", "4e", 0.3091, 0.0141, 0.2401]], "relaxed_in": "r²SCAN", "starting_structure": "a calculated one from the Alexandria database"}, "ground_state": {"method": "r²SCAN", "program": "dft", "energy_above_hull_meV_per_atom": 35, "magnetic_order": "none"}, "notes_on_the_results": {"notes": ["Without the coupling, the valence edge at the zone-boundary point k = (0.5, 0, 0) has three levels within 136 meV. With it, the second pair of levels there lies 70 meV lower than the first, and the third 492 meV lower. The closest fit to one threefold level has a split-off energy of 447 meV. That doesn't count as a value, since without the coupling another level lies only 138 meV beyond them, and may be among those pairs.", "Without the coupling, the conduction edge isn't a threefold level that lies clear of the other bands, so it gets no split-off energy."]}, "run_times": {"this_property": ["r²SCAN+SOC single point with band energies (20 atoms, 36 k-points, with a search for the band edges over many further k-points): 23 s on 16 vCPUs (Intel Xeon)."]}}